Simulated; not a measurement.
{"formula": "Y2CoIrAl", "space_group": "Imm2", "property": "optical response and colour of a metal", "method": {"name": "r²SCAN", "program": "dft", "known_error": "In our tests on 21 metals, its reflectance near 633 nm missed the measured one by 4 percentage points in the median, but by 19 to 28 in copper, TiN and AuAl₂, and in an earlier test by 38 in VN."}, "notes": ["The spectrum is that of independent particles, without local fields or spin–orbit coupling. The free electrons' damping isn't calculated, but taken as 0.1 eV. The transitions between bands are smeared by 0.1 eV, and their lifetimes, which would smooth peaks and dips, are left out.", "A reflectance is a flat surface's at normal incidence, and the colour is that of its mirror reflection in daylight. They and ε are means over polarisations. The film is free-standing and has that mean ε, and the sunlight is AM1.5G. The sphere is far smaller than the wavelength, and a value for a range is a mean over photon energy.", "These are the figures of the magnetic order that is given, and can change much with that order. The plasma energy and colour can be far off if the moments are false.", "The lowest plasmon is taken as the first energy at which ε₁ rises through zero with an ε₂ under 2, or under 5 if that zero is sharp. The strongest peak of energy loss can lie far higher. Over 8 eV ε₁ often grazes zero, so the plasmon can be many eV wide, and another zero could have counted. Its energy hasn't been tested against measurement.", "The remaining notes are on the crystal's structure and ground state.", "r²SCAN puts the magnetic metals Cr, Fe and Co too low in energy beside many of their compounds, so one that has been made can seem unstable, most of all where that element is among its competing phases.", "r²SCAN can give a metal moments that are too large, or that the real one lacks, and can choose the wrong order."], "structure": {"cell": {"a": 4.174, "b": 8.5, "c": 5.513}, "sites": [["Y", "4d", 0, 0.2946, 0], ["Co", "2a", 0, 0, 0.2691], ["Ir", "2a", 0, 0, 0.7154], ["Al", "2b", 0, 0.5, 0.5023]], "relaxed_in": "r²SCAN", "starting_structure": "a calculated one from the Open Quantum Materials Database"}, "values": {"unscreened_plasma_energy_of_free_electrons_eV": 3.38, "least_unscreened_plasma_energy_over_polarisations_eV": 2.69, "polarisation_of_plasmon_and_onset": "along a", "lowest_plasmon_eV": 13.96, "interband_onset_eV": null, "reflectance_percent": {"450 nm": 48, "550 nm": 50, "633 nm": 54, "650 nm": 54}, "permittivity_at_633_nm": {"ε1": 0.55, "ε2": 19}, "interband_ε2": {"0.5 eV": 59, "0.75 eV": 44, "1 eV": 31, "1.25 eV": 23, "1.5 eV": 20, "2 eV": 19, "3 eV": 13, "5 eV": 6.7}, "colour_CIELAB": {"L*": 77, "a*": 2, "b*": 3, "C*": 3}, "sunlight_absorbed_by_an_opaque_piece_percent": 44, "daylight_through_a_10_nm_film_percent": 26, "width_of_hyperbolic_range_eV": 0.0, "absorption_of_a_small_sphere_in_water_um2_per_um3": {"400 to 700 nm": 17, "700 to 1350 nm": 5.8}, "mean_interband_ε2_from_800_to_2500_nm": 33}, "ground_state": {"method": "r²SCAN", "program": "dft", "energy_above_hull_meV_per_atom": 52, "magnetic_order": "ferromagnetic"}, "notes_on_the_results": {"notes": ["The free electrons' plasma energy is 3.38 eV (4.3 along a, 2.9 along b and 2.7 along c). The plasmon is given for light polarised along a, where the crystal conducts best. That polarisation's ε₁ first rises through zero at 6.51 eV, but with an ε₂ of 5.3 that is too damped to count as a plasmon. The lowest zero that is sharp, or has little loss, is the plasmon at 13.96 eV.", "For light polarised along a, the ε₂ of the transitions between bands is already over 1 at 0.3 eV, the lowest energy that is looked at, so no onset is given. A clear window, in which it stays under 1 just above the plasmon, is looked for only where the plasmon lies under 5 eV.", "At 633 nm, by axis, ε is −4.9 + 15i along a, 1.0 + 15i along b and 5.5 + 27i along c. Depending on the polarisation, it reflects 57% along a, 48% along b and 56% along c, a contrast of 8 points by the unrounded values.", "The absorption of a small sphere of it in water has no strong, clear peak between 0.5 and 5 eV, but rises to 72 μm² per μm³ by 5 eV. The sphere's plasmon needs ε₁ near −3.5 and a small ε₂.", "From 1.14 eV to 3.80 eV, ε₁ is negative for one polarisation and positive for another, and that is the widest of several such stretches. But to count as hyperbolic it has to be larger in size than ε₂ in both, and no such range is 0.05 eV wide. Within that stretch it comes nearest at 1.45 eV, where ε is −11 + 22i along a, 0.87 + 19i along b and 9.6 + 20i along c."]}, "run_times": {"this_property": ["r²SCAN single point with independent-particle optics (5 atoms, 1,536 k-points, 384-point k-mesh for the optics, 80 bands, k·p interpolation between the k-points, spin-polarised): 63 s on 16 vCPUs (AMD EPYC)."]}}